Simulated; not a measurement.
{"material": "amorphous SiO₂/largely crystalline HfO₂ with an oxide layer of 75% Ba and 25% W", "family": "dipole layers between amorphous silica and largely crystalline hafnia", "design": {"dopant": "W", "codopant": "Ba", "share": 75}, "added_cations_1e14_per_cm2": {"Ba": 5.44, "W": 1.81}, "method": "Learned potentials made this structure. NEP89 quenched the two films, and PET-MAD relaxed them, and then, with every mass set to 25 u, melted the middle of the stack at 5000 K, held it at 3200 K for 4.5 ps, cooled it to 1400 K in 9 ps and then to 100 K, and relaxed it. r²SCAN at 500 eV (PAW, Γ point, dipole correction) then relaxed it for up to 12 steps, towards 0.12 eV/Å. Atoms tagged 0 stayed where the potentials put them, and those tagged 2 moved as one body. The undoped stacks' and crystalline oxides' values were calculated beforehand in the DFT code, with the same PAW files. A threshold shift is the vacuum step of a blank, which is the same stack with a layer of HfO₂, less this stack's.", "check_against_measurements": "This method missed its check: for six elements, differences between mean shifts were 0.32 V off, where 0.25 was allowed and predicting no change gives 0.44. That supports a large change's direction, and not its size. The other quantities are unchecked. No measured shift was compared for Ba. No measured shift was compared for W.", "limits": "There is no silicon channel, gate metal or fixed charge, and the layer was put at the interface by hand. The potentials have no explicit long-range electrostatics. PET-MAD's energies favour large dipoles more than r²SCAN's do, so it probably exaggerates differences between layers. The slab's free faces can set its gap. The melt's height is fixed by an assumed volume for each oxide, which the added thickness mostly repeats.", "note": "This is one small glass. Its step scatters from glass to glass by 0.6 to 1.2 V, depending on the layer, so only the mean of many is a prediction. A state's shares are as the DFT code divides it among the atoms, and another division would give other shares.", "zero_of_the_shifts": "The blank only adds HfO₂ to HfO₂, which should shift nothing, yet its vacuum step lies 0.26 ± 0.05 V from that of the stack with no layer, for an unknown cause. So the zero of these shifts is unsure by about that much, and those from the blank were mostly more negative than the measured ones.", "threshold_shift_of_all_cells_V": {"mean": -1.109, "standard_error": 0.077, "cells": 126, "mean_from_the_stack_with_no_layer": -0.844}, "r2SCAN": {"vacuum_step_hafnia_less_silica_eV": -1.248, "slab_gap_eV": 3.222, "highest_filled_state_shares": {"O": 0.95, "Si": 0.0, "Hf": 0.04, "W": 0.0, "Ba": 0.0}, "lowest_empty_state_shares": {"O": 0.4, "Si": 0.01, "Hf": 0.05, "W": 0.52, "Ba": 0.03}, "threshold_shift_V": 0.194, "largest_force_left_eV_per_angstrom": 0.075, "dopants": {"Ba": {"effective_coordination_number": 6.27, "oxygen_bond_angstrom": 2.729, "share_of_its_oxygens_on_Si": 0.5, "share_of_its_oxygens_on_Hf": 0.39}, "W": {"effective_coordination_number": 4.51, "oxygen_bond_angstrom": 1.832, "share_of_its_oxygens_on_Si": 0.1, "share_of_its_oxygens_on_Hf": 0.6}}, "Si_O_Si_bridges": 47, "oxygens_on_one_Si": 4, "O_O_bonds": 0}, "structure_from_the_learned_potentials": {"cell_angstrom": [10.5, 10.5, 30.0], "elements": "O Si O O O Si Si Si Si O O Si O O Si O O Si O O O Si O O O O O Si Si Si O O O O O Si O Si O Si O O O Si Si O O O Si Si O O Si O Si O O O O O O Si O O Si O O O O O O Si Hf O O Hf O Hf O Hf O O Hf O Hf O O O O O Hf Hf Hf O O Hf O O O Hf O Hf O Hf O O O O Hf Hf Hf Hf O Hf O O O Hf O O O O O Hf O Hf O O O O Hf O O O O Hf O O O O O Hf O O W O Ba Ba O W O O O O Ba O Ba Ba O O O O O Ba", "tags": "00010110100001111010110111100011010001011100000110011110100001100101011122221121112222111111222122112222111122111222211221212211111221112122221111111111111111111111", "positions_angstrom": [[9.705, 2.914, 5.314], [5.353, 4.503, 6.724], [2.316, 9.972, 5.838], [5.878, 3.655, 10.627], [0.91, 6.389, 7.654], [9.017, 6.394, 12.101], [5.036, 10.429, 11.682], [0.956, 6.766, 6.055], [1.527, 6.552, 11.856], [6.154, 0.969, 7.92], [7.594, 1.298, 5.752], [10.492, 2.656, 8.464], [0.578, 3.699, 7.368], [7.542, 8.635, 10.282], [4.399, 2.784, 11.068], [1.636, 7.008, 10.24], [2.108, 9.948, 10.19], [9.18, 1.547, 6.09], [5.2, 10.035, 10.128], [6.654, 5.392, 6.345], [2.673, 2.889, 11.042], [2.125, 9.614, 11.761], [1.204, 1.643, 8.842], [0.942, 10.457, 12.514], [7.996, 7.593, 12.632], [5.172, 1.517, 11.959], [1.101, 4.913, 11.656], [7.882, 5.614, 7.35], [3.874, 9.891, 6.375], [2.011, 6.292, 8.84], [0.019, 6.851, 12.594], [6.384, 6.231, 9.999], [5.508, 2.968, 6.207], [2.905, 6.074, 12.781], [10.183, 0.298, 5.741], [0.75, 9.684, 6.304], [4.953, 0.424, 5.672], [7.707, 7.144, 9.648], [9.308, 1.839, 7.689], [3.624, 4.789, 13.506], [10.149, 0.232, 10.27], [7.683, 6.256, 15.513], [0.666, 5.363, 5.232], [6.073, 1.426, 6.354], [3.725, 6.947, 6.537], [9.153, 5.271, 6.506], [5.13, 4.514, 8.345], [2.238, 4.737, 9.273], [1.511, 3.906, 10.473], [10.303, 4.247, 6.047], [4.221, 5.457, 6.08], [0.005, 3.41, 9.914], [0.943, 0.109, 9.262], [8.677, 10.12, 12.26], [6.272, 4.687, 9.457], [3.804, 10.355, 7.939], [9.826, 1.927, 12.579], [2.442, 7.147, 5.601], [4.506, 8.368, 6.3], [0.769, 9.697, 7.937], [0.193, 8.203, 5.838], [7.614, 8.966, 11.888], [6.166, 9.535, 12.448], [7.91, 7.113, 8.001], [4.909, 0.551, 8.889], [2.027, 8.148, 12.331], [7.689, 4.542, 8.572], [4.378, 1.898, 9.608], [3.37, 6.848, 8.134], [3.588, 10.077, 12.377], [8.95, 6.464, 10.461], [9.993, 0.521, 11.881], [0.856, 6.627, 24.33], [0.848, 2.625, 22.762], [0.856, 5.15, 22.946], [4.354, 1.373, 24.342], [3.499, 1.911, 16.858], [5.924, 8.347, 17.828], [2.606, 5.476, 24.762], [2.836, 0.483, 17.916], [6.102, 5.129, 17.632], [6.443, 1.57, 20.116], [6.103, 4.036, 23.236], [6.106, 0.225, 24.768], [0.852, 1.37, 24.342], [7.852, 10.403, 22.948], [4.2, 9.309, 18.32], [5.93, 3.898, 21.101], [9.416, 9.079, 20.979], [5.086, 7.306, 19.583], [8.206, 7.339, 20.693], [4.344, 9.221, 20.356], [7.854, 6.626, 24.332], [4.35, 7.874, 22.754], [0.854, 10.405, 22.94], [0.91, 4.777, 20.556], [2.603, 2.667, 24.716], [7.849, 2.626, 22.756], [2.643, 3.749, 21.115], [10.103, 2.384, 18.086], [6.106, 7.916, 24.71], [7.853, 1.374, 24.34], [4.355, 10.401, 22.953], [2.604, 4.034, 23.24], [9.618, 3.994, 21.181], [4.381, 3.761, 19.058], [2.539, 9.089, 21.11], [7.424, 5.604, 20.096], [6.104, 9.288, 23.238], [9.603, 9.291, 23.226], [5.572, 5.361, 19.586], [4.323, 2.554, 20.645], [0.859, 8.691, 18.638], [4.354, 6.621, 24.337], [2.598, 7.919, 24.707], [9.596, 2.67, 24.718], [7.85, 7.876, 22.747], [0.869, 8.031, 20.498], [1.961, 6.407, 20.104], [9.605, 5.481, 24.76], [4.353, 5.15, 22.947], [9.046, 1.398, 20.331], [9.604, 7.921, 24.697], [0.78, 8.623, 16.722], [4.35, 2.622, 22.757], [2.602, 9.287, 23.232], [6.382, 3.845, 15.305], [2.192, 9.884, 16.214], [1.363, 6.943, 16.013], [6.24, 9.432, 21.031], [7.789, 10.495, 19.831], [9.605, 0.226, 24.758], [6.104, 5.474, 24.76], [9.974, 6.515, 20.575], [8.975, 0.434, 17.907], [7.948, 3.066, 20.504], [2.599, 0.224, 24.761], [0.037, 2.911, 16.258], [7.853, 5.153, 22.945], [0.856, 7.875, 22.744], [6.101, 2.667, 24.711], [9.602, 4.038, 23.241], [7.67, 8.29, 18.991], [0.676, 3.971, 18.806], [6.131, 5.556, 15.802], [2.588, 4.127, 14.554], [1.57, 1.754, 14.483], [6.056, 2.349, 17.357], [8.6, 5.043, 12.823], [8.08, 10.16, 16.449], [1.138, 1.157, 18.461], [6.657, 10.34, 17.935], [8.286, 3.233, 18.552], [7.693, 0.99, 15.402], [10.23, 5.183, 14.827], [9.578, 9.278, 15.844], [7.404, 2.835, 12.929], [2.586, 4.527, 17.187], [3.796, 0.753, 19.886], [6.885, 8.84, 16.037], [5.046, 7.074, 16.494], [4.402, 3.767, 12.541], [4.795, 5.66, 14.382], [3.636, 8.057, 14.484]]}, "structure_after_r2SCAN": {"cell_angstrom": [10.5, 10.5, 30.0], "elements": "O Si O O O Si Si Si Si O O Si O O Si O O Si O O O Si O O O O O Si Si Si O O O O O Si O Si O Si O O O Si Si O O O Si Si O O Si O Si O O O O O O Si O O Si O O O O O O Si Hf O O Hf O Hf O Hf O O Hf O Hf O O O O O Hf Hf Hf O O Hf O O O Hf O Hf O Hf O O O O Hf Hf Hf Hf O Hf O O O Hf O O O O O Hf O Hf O O O O Hf O O O O Hf O O O O O Hf O O W O Ba Ba O W O O O O Ba O Ba Ba O O O O O Ba", "tags": "00010110100001111010110111100011010001011100000110011110100001100101011122221121112222111111222122112222111122111222211221212211111221112122221111111111111111111111", "positions_angstrom": [[9.705, 2.914, 5.314], [5.353, 4.503, 6.724], [2.316, 9.972, 5.838], [5.926, 3.604, 10.567], [0.91, 6.389, 7.654], [9.082, 6.466, 12.061], [5.034, 10.434, 11.664], [0.956, 6.766, 6.055], [1.592, 6.554, 11.829], [6.154, 0.969, 7.92], [7.594, 1.298, 5.752], [10.492, 2.656, 8.464], [0.578, 3.699, 7.368], [7.508, 8.662, 10.26], [4.434, 2.771, 11.036], [1.633, 7.015, 10.222], [2.121, 9.952, 10.174], [9.18, 1.547, 6.09], [5.197, 10.027, 10.116], [6.654, 5.392, 6.345], [2.687, 2.882, 11.041], [2.133, 9.59, 11.734], [1.204, 1.643, 8.842], [0.892, 10.321, 12.49], [8.069, 7.667, 12.608], [5.221, 1.508, 11.928], [1.112, 4.913, 11.667], [7.882, 5.614, 7.35], [3.874, 9.891, 6.375], [2.011, 6.292, 8.84], [0.093, 6.908, 12.543], [6.41, 6.223, 10.016], [5.508, 2.968, 6.207], [3.004, 6.034, 12.671], [10.183, 0.298, 5.741], [0.75, 9.684, 6.304], [4.953, 0.424, 5.672], [7.711, 7.168, 9.64], [9.308, 1.839, 7.689], [3.711, 4.764, 13.414], [10.147, 0.197, 10.242], [7.94, 6.196, 15.284], [0.666, 5.363, 5.232], [6.073, 1.426, 6.354], [3.725, 6.947, 6.537], [9.153, 5.271, 6.506], [5.13, 4.514, 8.345], [2.243, 4.741, 9.283], [1.521, 3.899, 10.48], [10.303, 4.247, 6.047], [4.221, 5.457, 6.08], [0.009, 3.423, 9.905], [0.95, 0.106, 9.254], [8.591, 10.25, 12.193], [6.283, 4.69, 9.447], [3.804, 10.355, 7.939], [9.982, 1.946, 12.503], [2.442, 7.147, 5.601], [4.506, 8.368, 6.3], [0.769, 9.697, 7.937], [0.193, 8.203, 5.838], [7.606, 9.008, 11.856], [6.121, 9.487, 12.439], [7.91, 7.113, 8.001], [4.909, 0.551, 8.889], [2.175, 8.12, 12.292], [7.689, 4.542, 8.572], [4.363, 1.89, 9.594], [3.37, 6.848, 8.134], [3.565, 10.156, 12.346], [8.995, 6.55, 10.424], [10.014, 0.511, 11.851], [1.156, 6.57, 24.023], [1.148, 2.568, 22.455], [1.156, 5.093, 22.639], [4.654, 1.316, 24.036], [3.77, 1.816, 16.59], [6.25, 8.318, 17.563], [2.906, 5.42, 24.456], [3.135, 0.381, 17.651], [6.392, 5.029, 17.376], [6.759, 1.509, 19.849], [6.403, 3.98, 22.929], [6.406, 0.168, 24.462], [1.152, 1.313, 24.035], [8.152, 10.347, 22.641], [4.515, 9.239, 18.051], [6.225, 3.846, 20.806], [9.702, 9.034, 20.666], [5.394, 7.245, 19.313], [8.509, 7.283, 20.394], [4.654, 9.151, 20.083], [8.154, 6.569, 24.026], [4.651, 7.817, 22.448], [1.154, 10.348, 22.634], [1.202, 4.718, 20.272], [2.903, 2.61, 24.41], [8.149, 2.57, 22.45], [2.942, 3.697, 20.821], [10.399, 2.28, 17.86], [6.406, 7.859, 24.403], [8.153, 1.318, 24.034], [4.655, 10.344, 22.647], [2.904, 3.978, 22.934], [9.908, 3.946, 20.88], [4.672, 3.706, 18.778], [2.832, 9.03, 20.8], [7.718, 5.551, 19.79], [6.404, 9.231, 22.931], [9.903, 9.234, 22.92], [5.861, 5.308, 19.32], [4.615, 2.494, 20.349], [1.157, 8.576, 18.309], [4.655, 6.564, 24.031], [2.898, 7.862, 24.401], [9.896, 2.614, 24.412], [8.15, 7.819, 22.441], [1.18, 7.967, 20.179], [2.255, 6.341, 19.778], [9.905, 5.424, 24.453], [4.653, 5.093, 22.64], [9.375, 1.368, 20.02], [9.904, 7.865, 24.391], [1.07, 8.537, 16.393], [4.651, 2.566, 22.45], [2.903, 9.23, 22.926], [6.621, 3.797, 15.033], [2.534, 9.756, 15.941], [1.632, 6.842, 15.737], [6.556, 9.355, 20.731], [8.123, 10.446, 19.547], [9.905, 0.17, 24.451], [6.404, 5.418, 24.454], [10.273, 6.463, 20.294], [9.246, 0.37, 17.654], [8.239, 3.024, 20.203], [2.899, 0.168, 24.454], [0.27, 2.744, 16.023], [8.153, 5.097, 22.638], [1.156, 7.819, 22.437], [6.401, 2.61, 24.405], [9.902, 3.982, 22.935], [8.001, 8.223, 18.683], [0.996, 3.872, 18.54], [6.391, 5.496, 15.581], [2.667, 4.068, 14.418], [1.864, 1.618, 14.353], [6.323, 2.284, 17.082], [8.669, 5.082, 12.706], [8.374, 10.142, 16.15], [1.415, 1.006, 18.167], [6.956, 10.289, 17.652], [8.568, 3.173, 18.257], [7.947, 0.988, 15.133], [10.46, 4.968, 14.58], [9.899, 9.321, 15.537], [7.544, 2.823, 12.719], [2.859, 4.569, 16.958], [4.1, 0.696, 19.595], [7.186, 8.826, 15.748], [5.369, 7.038, 16.265], [4.481, 3.752, 12.45], [4.894, 5.569, 14.294], [3.992, 8.045, 14.247]]}, "run_times": ["melt and quench of 2 cells with the learned potential PET-MAD, 64 runs (164 atoms): 1,806 to 5,911 s each on 4 vCPUs (AMD EPYC, Intel Xeon).", "r²SCAN relaxation, 127 runs (164 atoms): 127 to 850 s each on 16 vCPUs (AMD EPYC, Intel Xeon).", "HSE06 single point, 4 runs (164 atoms): 457 to 719 s each on 16 vCPUs (AMD EPYC)."]}